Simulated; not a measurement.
{"formula": "Mg3Ti2Al18", "space_group": "Fd-3m", "property": "surface energy and work function", "of": {"face": "(1 0 0)", "terminations": ["MgAl4, with 2 Al at 0.73 Å beneath it as cut", "2 Al, with 4 Al at 0.24 Å beneath it as cut"]}, "method": {"name": "r²SCAN on a slab", "program": "dft", "known_error": "In our r²SCAN tests, work functions were 0.2 eV too low on average and up to 0.7 (37 faces of 16 crystals), and five elements' mean surface energies within 21% of measurement; compounds' are untested."}, "notes": ["The surface stress is rough: in our test on one face of a metal, it went from 0.8 to 1.9 N/m with the mesh and the thickness.", "The cut breaks 29.8 Al–Al (2.73 to 2.96 Å), 13.0 Mg–Al (3.13 to 3.24 Å), 7.4 Ti–Al (2.60 to 2.84 Å) and 1.9 Mg–Mg (3.17 Å) bonds per nm², for the two new faces together.", "The slab's two sides differ, so its energy and stress are their means, and any pair of numbers is in the order of the terminations.", "The slab is bare and stoichiometric. A learned potential (PET-OMat) chose its cut and starting positions, from which r²SCAN relaxed it, with its middle held. A reconstruction may have been missed, and no other thickness was tried."], "structure": {"origin_choice": 2, "cell": {"a": 14.657}, "sites": [["Mg", "8a", 0.125, 0.125, 0.125], ["Mg", "16c", 0, 0, 0], ["Ti", "16d", 0.5, 0.5, 0.5], ["Al", "48f", 0.4865, 0.125, 0.125], ["Al", "96g", 0.0589, 0.0589, 0.3253]], "relaxed_in": "r²SCAN", "starting_structure": "a calculated one from the Materials Project", "slab": {"atoms": 92, "thickness_A": 14.7, "surface_cell": {"a": 10.36, "b": 10.36, "gamma": 90.0}}}, "values": {"mean_surface_energy_J_per_m2": 1.28, "work_function_eV": [3.97, 4.23], "mean_tensile_surface_stress_averaged_over_directions_N_per_m": 0.8, "outer_atoms_move_out_from_slab_middle_A": [{"Al": -0.13, "Mg": -0.37}, {"Al": -0.24}]}, "ground_state": {"method": "r²SCAN", "program": "dft", "energy_above_hull_meV_per_atom": 0, "magnetic_order": "none"}, "notes_on_the_results": {"notes": ["Another cut of this face gives 1.28 J/m², as the mean of its two sides."]}, "run_times": {"this_property": ["The learned potential PET-OMat, first guess at the structure, which DFT may not use (46 atoms): 9 s on 4 vCPUs (AMD EPYC).", "The learned potential PET-OMat, screening and relaxations of candidate slabs, 4 runs: from 56 s (at most 112 atoms, 1 face) to 3.0 min (at most 200 atoms, 4 faces) on 16 vCPUs (Intel Xeon), summing to 7.2 min.", "r²SCAN relaxation in a fixed cell, 5 runs (92 atoms, cell with vacuum): from 58 s (16 k-points, 5 steps) to 2.1 min (16 k-points, 7 steps) on 16 vCPUs (AMD EPYC), summing to 8.4 min.", "r²SCAN single point, 8 runs: from 60 s (92 atoms, 36 k-points, cell with vacuum) to 3.0 min (92 atoms, 24 k-points, cell with vacuum) on 16 vCPUs (AMD EPYC), summing to 13 min.", "Together these used 7.7 vCPU-hours.", "These runs were for 5 cuts of its faces together."]}}